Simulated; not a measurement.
{"formula": "SrMnRuAs2", "space_group": "I-4m2", "property": "surface energy and work function", "of": {"face": "(0 0 1)", "termination": "half a plane of Sr, with As at 1.64 Å beneath it as cut"}, "method": {"name": "r²SCAN on a slab", "program": "dft", "known_error": "In our r²SCAN tests on four faces of Fe and Ni, work functions were 0.25 to 1.0 eV too low, and Fe's mean surface energy matched measurement; other magnets' are untested."}, "notes": ["The slab was started in the crystal's magnetic order, and no other was tried at the face.", "The surface stress is rough: in our test on one face of a metal, it went from 0.8 to 1.9 N/m with the mesh and the thickness.", "The moments are sizes, for each element's outermost atoms, however deep those lie. Each is within a sphere whose radius is about 0.4 of its atom's shortest bond, so a change in that bond at the face changes the value by that alone.", "The cut leaves half of one plane on each side, and a face that ends in a whole plane can have very different values.", "The cut breaks 24.9 Sr–As (3.28 to 3.32 Å) bonds per nm², for the two new faces together.", "The slab is bare and stoichiometric. A learned potential (PET-OMat) chose its cut and starting positions, from which r²SCAN relaxed it. A reconstruction may have been missed, and no other thickness was tried.", "The remaining notes are on the crystal's structure and ground state.", "r²SCAN can give a metal moments that are too large, or that the real one lacks, and can choose the wrong order."], "caution": "The crystal's structure or ground state is in some doubt; see the notes after the results.", "structure": {"cell": {"a": 4.011, "c": 12.456}, "sites": [["Sr", "2a", 0, 0, 0], ["Mn", "2c", 0, 0.5, 0.25], ["Ru", "2d", 0, 0.5, 0.75], ["As", "4e", 0, 0, 0.3653]], "relaxed_in": "r²SCAN", "starting_structure": "a calculated one from the Open Quantum Materials Database", "slab": {"atoms": 40, "thickness_A": 12.5, "surface_cell": {"a": 8.06, "b": 7.99, "gamma": 90.0}}}, "values": {"surface_energy_J_per_m2": 0.76, "work_function_eV": 1.6, "tensile_surface_stress_averaged_over_directions_N_per_m": 0.9, "outer_atoms_move_out_from_slab_middle_A": {"Sr": -0.42}, "moment_within_spheres_of_topmost_atoms_μB": {"Mn": 3.43}, "their_moment_within_spheres_in_the_crystal_μB": {"Mn": 3.44}}, "ground_state": {"method": "r²SCAN", "program": "dft", "energy_above_hull_meV_per_atom": 104, "magnetic_order": "antiferromagnetic"}, "notes_on_the_results": {"notes": ["The remaining notes are on the crystal's structure and ground state.", "In its magnetic order, a distortion strains the crystal by up to 0.4% and shifts atoms by up to 0.02 Å, which is averaged out in the structure that is given."]}, "run_times": {"this_property": ["The learned potential PET-OMat, first guess at the structure, which DFT may not use (10 atoms): 13 s on 4 vCPUs (AMD EPYC).", "The learned potential PET-OMat, screening and relaxations of candidate slabs, 3 runs (at most 96 atoms): from 48 s (1 face) to 2.9 min (12 faces) on 16 vCPUs, summing to 4.8 min.", "r²SCAN relaxation in a fixed cell, 5 runs (spin-polarised, cell with vacuum): from 76 s (20 atoms, 81 k-points, 6 steps) to 6.2 min (40 atoms, 25 k-points, 8 steps) on 16 vCPUs, summing to 17 min.", "r²SCAN single point, 9 runs (spin-polarised): from 59 s (40 atoms, 49 k-points, cell with vacuum) to 6.2 min (20 atoms, 112 k-points, cell with vacuum) on 16 vCPUs, summing to 30 min.", "Together these used 14 vCPU-hours.", "These runs were for 5 cuts of its faces together."]}}